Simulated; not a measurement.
{"formula": "SrGa2S4", "space_group": "Fddd", "property": "the band gap as a Kohn–Sham gap plus an explicit derivative discontinuity", "method": {"name": "the GLLB-SC potential, starting from the crystal as relaxed in r²SCAN", "program": "GPAW 26.7.0", "run_in": "GLLB-SC", "in_general": "Kuisma and colleagues' potential (2010) models exact exchange, and jumps when an electron is added. It runs self-consistently on the ground state's structure, in any antiferromagnetic order, without spin–orbit coupling. Against measured gaps (Tran and Blaha's list, 2017), at measured cells, ours err by 0.35 eV without bias for 29 common s–p semiconductors. They average 0.8 eV too high for 19 wide-gap insulators, and 0.9 too low for four copper(I) compounds. GPAW gives the levels and the discontinuity, and our own scripts find the band edges. Any check in JDFTx uses pseudopotentials from an atomic solver of our own, since it can't read GPAW's files."}, "values": {"band_gap_in_GLLB-SC_in_eV": 4.85, "excess_of_the_least_direct_gap_over_the_band_gap_in_GLLB-SC_in_eV": 0.01}, "structure": {"origin_choice": 2, "cell": {"a": 12.257, "b": 20.592, "c": 21.041}, "sites": [["Sr", "8a", 0.125, 0.125, 0.125], ["Sr", "8b", 0.125, 0.125, 0.625], ["Sr", "16g", 0.125, 0.125, 0.3733], ["Ga", "32h", 0.0858, 0.3037, 0.2498], ["Ga", "32h", 0.1235, 0.2627, 0.7505], ["S", "32h", 0.0011, 0, 0.9182], ["S", "32h", 0.0012, 0.2503, 0.6685], ["S", "32h", 0.0062, 0.3451, 0.499], ["S", "32h", 0.0149, 0.0773, 0.751]], "relaxed_in": "r²SCAN", "starting_structure": "a calculated one from the Materials Project"}, "notes_on_the_results": {"notes": ["Band gap in GLLB-SC, by GPAW, on the structure that r²SCAN gave: 4.85 eV, indirect, from a point near k = (0, 0.71, 0) to a point near k = (0, 0.36, 0). At their nearest, the two edges' k-points lie 0.11 Å⁻¹ apart. The least direct gap is 4.86 eV, at a point near k = (0, 0.44, 0). Here k is in the reciprocal axes of the conventional cell.", "The Kohn–Sham levels lie 3.50 eV apart, and the derivative discontinuity raises the empty ones by 1.35 eV.", "Band gap in r²SCAN itself, by our DFT code in the ground state: 3.27 eV, indirect, from a point near k = (0, 0.78, 0) to Γ."]}, "run_times": {"this_calculation": ["GPAW, GLLB-SC ground state and band-edge search (56 atoms, 2×2×2 k-mesh): 3.7 h on 16 vCPUs (Intel Xeon)."]}}